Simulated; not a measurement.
{"step": "SiF2CH3* → SiFCH3* + F*", "face": "W(110)", "about": "Part of a network of reactions for the thermal atomic layer deposition of W on itself. The slab was cut from the crystal at rev-vdW-DF2's lattice (a = 3.172 Å), and is 6.7 Å thick, with its lowest 50% of atoms held. In rev-vdW-DF2's tests of this slab with Cl, CO and an adatom, a finer k-mesh than the energies' moved an energy of adsorption by up to 0.04 eV (2.1%), a wider cell (where the site was the same) by 0.010 eV (0.5%), and more held layers by 0.02 eV (0.8%), where the percentages are of those energies' mean size.", "method": "Plane-wave PAW DFT in our DFT code. rev-vdW-DF2 made the structures and vibrations, from starts that learned potentials proposed, and r²SCAN+rVV10, optB88-vdW and RPBE are single points on those structures. optB88-vdW is close kin to rev-vdW-DF2, so their agreement shows little, and RPBE has no dispersion, so it binds large fragments too weakly. A star marks what is adsorbed. Each fragment is alone in its cell on a clean face, where a film that grows is crowded and rough. Energies are electronic, with no zero-point energy unless they say so. The slab is W64, with its lowest 32 atoms held, in a cell of 1.14 nm² by 25 Å, with a dipole correction. Its k-mesh is 3×3 for structures and 3×3 for energies, which are extrapolated from a Gaussian smearing of 0.2 eV. Each energy had a search for lower electronic states. rev-vdW-DF2's also tested for a magnet, and the other methods have spin only where it found one. Wavenumbers are with the slab held still, so by the reduced mass the stretch of a bond to one of its atoms is too low, by up to about half where that atom is much the lighter. Reactants and products are each at their lowest found, and apart, from runs that aren't among those timed here. Atoms count as bonded within 1.22 times the sum of their covalent radii plus 0.1 Å, and hollows of different stacking aren't told apart.", "search": "The learned potential PET-MAD began 18 scans and 40 guesses with the bonds half made, and refined the lowest, which it also tried at 24 other places. Another learned potential climbed from 32 copies of the lowest tops. DFT tried 4 of the lowest paths, and a lower one may exist. Moves between sites and conformers are taken to be faster than the step. One calculator jumped between all these structures, which is the likely cause of any warning on its trajectory's energy.", "known_errors": ["Against 15 barriers of small molecules on Ru, Rh, Ir and NiAl, derived from measurements (three are those of functionals that match molecular beams, one of them RPBE), the mean absolute error was 0.41 eV (46% of the mean size) in rev-vdW-DF2, 0.50 (55%) in r²SCAN+rVV10, 0.35 (39%) in optB88-vdW and 0.16 (18%) in RPBE. On average rev-vdW-DF2 put the 7 from the gas 0.56 eV (77%) too low, the 5 splittings on the surface 0.29 eV (31%) too low and the 3 recombinations 0.28 eV (22%) too high. In rev-vdW-DF2, 29 differences between them of over 0.2 eV (0.87 on average) were 58% off, and 86% had the right sign. So rev-vdW-DF2 missed our pass mark (0.2 eV and 25%, with differences under 50% off and 85% right in sign). RPBE met it. Trends between faces are barely tested. No measured case had a halogen, a precursor or a large ligand, or was on Mo or a silicide.", "A random 162 steps were searched again on PET-MAD alone, about three times as hard and from another seed. In rev-vdW-DF2 its top was over 0.1 eV lower (about 14% of a typical barrier) in 24, and that much higher in 11. Only 10 of the lower ones were converged saddles that lead to the products, and those were at most 0.5 eV lower.", "As a test of the program alone, VASP made r²SCAN+rVV10 single points on the same structures for 1099 steps of smaller fragments without spin. Its barriers differed from our DFT code's by a mean 0.004 eV (0.6% of their mean size), and by at most 0.03."], "outcome": "The top is a saddle that was converged on DFT's forces, with a negative curvature along its mode. DFT relaxations from its two sides gave the structures before and after it. Those could stop at 0.05 eV/Å, so either may be a shelf and no true minimum.", "top_above_the_reactants_eV": {"rev-vdW-DF2": 0.54, "r²SCAN+rVV10": 0.59, "optB88-vdW": 0.56, "RPBE": 0.54, "range": "0.05 eV, 9% of their mean size (0.05 eV without RPBE)"}, "reaction_energy_eV": {"rev-vdW-DF2": 0.16, "r²SCAN+rVV10": 0.16, "optB88-vdW": 0.21, "RPBE": 0.21, "range": "0.05 eV, 27% of their mean size (0.05 eV without RPBE)", "signs": "agree"}, "rates": {"about": "By transition-state theory, at kT/h over the highest in free energy of the top and the two sides, with no tunnelling, diffusion or count of equivalent paths. Where two fragments meet, a constant is per site, and is to be multiplied by both coverages. The adsorbate's atoms vibrate harmonically on a rigid slab, with imaginary modes and those under 50 cm⁻¹ raised to that, which understates the entropy of what is loosely bound.", "°C": [200, 300, 400], "forward": {"rev-vdW-DF2_zero_point_change_to_the_top_eV": -0.03, "rev-vdW-DF2_prefactor_over_the_top_at_300_°C_per_s": "7.8e+12", "log10_rate_constant_per_s": {"rev-vdW-DF2": [7.5, 8.4, 9.1], "r²SCAN+rVV10": [6.9, 8.0, 8.7], "optB88-vdW": [7.2, 8.2, 9.0], "RPBE": [7.4, 8.4, 9.1], "range": [0.6, 0.4, 0.4], "range_without_RPBE": [0.6, 0.4, 0.4]}}, "backward": {"rev-vdW-DF2_zero_point_change_to_the_top_eV": 0.0, "rev-vdW-DF2_prefactor_over_the_top_at_300_°C_per_s": "4.3e+12", "log10_rate_constant_per_s": {"rev-vdW-DF2": [8.6, 9.3, 9.8], "r²SCAN+rVV10": [8.0, 8.8, 9.4], "optB88-vdW": [8.9, 9.6, 10.0], "RPBE": [9.1, 9.7, 10.1], "range": [1.1, 0.9, 0.7], "range_without_RPBE": [0.9, 0.8, 0.6]}}}, "in_rev-vdW-DF2": {"apart": {"SiF2CH3*": "Si to 3 W; F to 1 W (×2)", "SiFCH3*": "Si to 4 W; F to 1 W", "F*": "F to 2 W"}, "along_the_path": {"before": {"eV_against_the_top_on_the_structures_mesh": -0.46, "parting_Si5–F7_Å": 1.71, "bonded": "Si to 3 W; F to 1 W (×2)"}, "top": {"eV_against_the_top_on_the_structures_mesh": 0.0, "parting_Si5–F7_Å": 2.45, "bonded": "Si to 4 W; F to 1 W (×2)"}, "after": {"eV_against_the_top_on_the_structures_mesh": -0.23, "parting_Si5–F7_Å": 3.29, "bonded": "Si to 3 W; F to 1 W (×2)"}}, "at_the_top": {"bonds_to_the_slab_Å": {"Si5–W(s)": [2.41, 2.92, 3.02, 3.09], "F6–W(s)": [2.32], "F7–W(s)": [1.98]}, "own_bonds_Å": {"C1–H2": 1.1, "C1–H3": 1.1, "C1–H4": 1.1, "C1–Si5": 1.86, "Si5–F6": 1.71}, "bader_charge_e": -0.78, "bader_charges_e": {"C1": -0.73, "H2": 0.04, "H3": 0.05, "H4": 0.03, "Si5": 1.38, "F6": -0.86, "F7": -0.7}, "work_function_eV": {"clean": 5.02, "with_it": 4.71}, "d_band_centre_of_the_bonded_atoms_when_clean_eV": 0.0, "largest_move_of_a_slab_atom_Å": 0.21, "wavenumbers_cm-1": "142i 62 89 95 120 137 156 201 239 336 471 599 703 710 778 1215 1388 1396 2947 3026 3049", "structure_Å": "C1 0.00 0.00 3.92; H2 0.51 -0.85 4.40; H3 -0.96 0.17 4.44; H4 0.63 0.89 4.01; Si5 -0.33 -0.38 2.13; F6 -1.32 -1.77 2.32; F7 -2.59 0.57 2.18; W(s) 1.27 -1.97 0.02; W(s) 0.33 0.60 0.02; W(s) -1.52 -2.03 0.02; W(s) -2.42 0.63 0.20"}}, "run_times": ["a search for a fragment's poses with the learned potential PET-MAD (71 atoms): 268 s on 16 vCPUs (AMD EPYC).", "a search for a step's saddles with the learned potential PET-MAD (71 atoms): 599 s on 16 vCPUs (Intel Xeon).", "rev-vdW-DF2 search for a saddle and its ends in our DFT code, with the learned potential PET-MAD choosing the steps, 2 runs (71 atoms): 1,142 to 1,166 s each on 16 vCPUs (AMD EPYC, Intel Xeon).", "rev-vdW-DF2 relaxation of a slab in our DFT code (64 atoms): 78 s on 16 vCPUs (Intel Xeon).", "rev-vdW-DF2 single point on a slab in our DFT code, with a search for lower electronic states, 3 runs (64 to 71 atoms): 122 to 1,171 s each on 16 vCPUs (AMD EPYC, Intel Xeon).", "r²SCAN+rVV10 single point on a slab in our DFT code, with a search for lower electronic states, 2 runs (64 to 71 atoms): 151 to 455 s each on 16 vCPUs (AMD EPYC, Intel Xeon).", "optB88-vdW single point on a slab in our DFT code, with a search for lower electronic states, 2 runs (64 to 71 atoms): 45 to 131 s each on 16 vCPUs (AMD EPYC, Intel Xeon).", "RPBE single point on a slab in our DFT code, with a search for lower electronic states, 2 runs (64 to 71 atoms): 29 to 53 s each on 16 vCPUs (AMD EPYC).", "searches for saddles and their ends with a learned potential, and not DFT (71 atoms): 18 s on one shared H100.", "rev-vdW-DF2 force constants of an adsorbate by finite differences in our DFT code, 2 runs (71 atoms): 497 to 2,393 s each on 16 vCPUs (AMD EPYC, Intel Xeon)."]}